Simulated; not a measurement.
{"formula": "ScZnAl", "space_group": "P-6m2", "property": "relaxed structure and formation energy", "method": {"name": "r²SCAN", "program": "dft", "known_error": "On alloys and other crystals with few anions or none in our tests, it missed measured formation enthalpies by 0.05 eV per atom and volumes by 1.5% on average. Its competing phases and elements may have used any of our builds. Put on one zero, their energies agreed within 0.13 meV per atom in nine of ten, but about one magnetic run in fifty ended in another state."}, "notes": ["A learned potential took the relaxation's first steps, and DFT finished it. No distortion of lower symmetry was looked for, except any that an order of spins or orbitals brings, so the crystal may be unstable against one.", "The hull is built from a list of measured and predicted phases of these elements, in the same method. Most of those were relaxed by a learned potential and then loosely by DFT, which in a few left the potential's cell as it was.", "In our tests the cohesive energies of 22 transition metals missed by 0.4 eV per atom on average, and a compound carries its elements' errors in proportion.", "The states at the Fermi level are averaged over about 0.1 eV.", "The formation energy is relative to hcp Sc (ferromagnetic in r²SCAN, unlike the real metal; the moments lower that metal by about 40 meV per Sc atom), hcp Zn and fcc Al."], "structure": {"cell": {"a": 4.358, "c": 3.221}, "sites": [["Sc", "1a", 0, 0, 0], ["Zn", "1d", "1/3", "2/3", 0.5], ["Al", "1f", "2/3", "1/3", 0.5]], "relaxed_in": "r²SCAN", "before_relaxation": {"source": "a calculated one from the Open Quantum Materials Database", "space_group": "P-6m2", "cell": {"a": 4.394, "c": 3.201}, "sites": [["Sc", "1a", 0, 0, 0], ["Zn", "1d", "1/3", "2/3", 0.5], ["Al", "1f", "2/3", "1/3", 0.5]]}}, "values": {"formation_energy_eV_per_atom": -0.485, "energy_above_hull_meV_per_atom": 0, "cohesive_energy_eV_per_atom": 3.52, "band_gap_eV": 0.0, "states_at_fermi_level_per_eV_per_atom": 0.62, "unenhanced_sommerfeld_coefficient_mJ_per_K2_per_mol_of_atoms": 1.45, "density_g_per_cm3": 4.3, "volume_Å3_per_atom": 17.66, "magnetic_order": "none", "dimensions_of_bonding": 3, "is_polar": false, "nearest_neighbours_Å": {"Zn–Al": 2.52, "Sc–Zn": 2.99}, "neighbours": {"Sc": "6 Zn at 2.99 Å, 6 Al at 2.99 Å and 2 Sc at 3.22 Å", "Zn": "3 Al at 2.52 Å, 6 Sc at 2.99 Å and 2 Zn at 3.22 Å", "Al": "3 Zn at 2.52 Å, 6 Sc at 2.99 Å and 2 Al at 3.22 Å"}, "lowest_mixture_of_other_formulas": [{"formula": "Sc3Zn4Al2", "space_group": "C2/m", "share_of_atoms": 0.6, "formation_energy_eV_per_atom": -0.456, "structure_is_from": "Alexandria"}, {"formula": "Sc2ZnAl3", "space_group": "R-3m", "share_of_atoms": 0.4, "formation_energy_eV_per_atom": -0.508, "structure_is_by_analogy": true}], "energy_above_that_mixture_meV_per_atom": -8}, "notes_on_the_results": {"notes": ["Another structure of this formula, one from our own calculations in space group P6_3mc, lies 4 meV per atom below the crystal, which counts as a tie, and has nearly the same volume.", "Weak moments appear on a coarse mesh of k-points, but not on the finest."]}, "run_times": {"relaxation_and_ground_state": ["The learned potential PET-MAD, first guess at the structure, which DFT may not use (3 atoms): 11 s on 4 vCPUs (AMD EPYC).", "r²SCAN single point, 11 runs: from 5 s (3 atoms, 189 k-points, spin-polarised) to 14 s (6 atoms, 352 k-points, spin-polarised, light settings) on 4 vCPUs (AMD EPYC), summing to 93 s.", "r²SCAN relaxation (3 atoms, 972 k-points, spin-polarised, 5 steps): 14 s on 4 vCPUs (AMD EPYC).", "r²SCAN relaxation, 3 runs (3 atoms, 4,725 k-points, 4 steps): from 8 s to 16 s (spin-polarised) on 16 vCPUs (AMD EPYC), summing to 36 s.", "r²SCAN single point with band energies (3 atoms, 972 k-points, bands at 309 k-points): 9 s on 4 vCPUs (AMD EPYC).", "Together these used 18 vCPU-minutes."]}}